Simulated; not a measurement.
{"series": "Ir through openings in monolayer 1H-MoS₂", "what_changes": "the opening", "about": "These values are gathered from the members' own records, and the series may have further members that aren't given here. A pair of members is compared in the methods that have both. The methods disagree on it if two put it in opposite orders, each by more than any stated margin, and it's otherwise too close to tell if one is within that margin. Signs are counted likewise. A percentage is null where the mean size is within the margin. Agreement between methods doesn't show that they're right.", "quantities": [{"quantity": "the barrier for one neutral atom to pass through, from where it lands on the upper face (0 where it falls into the opening; a low one can hide a deep trap, as it leaves out the energy to get away), in eV", "methods_and_checks": ["Plane-wave PAW DFT in our DFT code, on a neutral, free-standing sheet. r²SCAN+rVV10 (in TaS₂ and NbS₂, rev-vdW-DF2) relaxed the minima and paths, which the learned potential PET-MAD-S 1.6 proposed, and the other functionals are single points at its structures. The barriers are unchecked, as we found no measured one for a metal's passage through a known opening. Against related measurements, mostly on supported sheets or bulk crystals, r²SCAN+rVV10 missed two of our marks. Taking a top under the free atom's energy plus 0.3 eV as passable, it gave 4 of 5 reported outcomes (3 of them inferred with DFT's help), but not the only one that was blocked, Au at bilayer silica. For K on graphene it gave a binding 46% (0.46 eV) stronger, and a height just over 7% lower, than those on graphite, against marks of 25% and 7%. It met our marks on 6 bond lengths in graphene's holes (1.2% off on average; 4 are EXAFS fits of N-doped carbon powders) and on adatoms' sites and magnetism (5 of 6 right, but not Co's site). The search can miss a lower path or minimum. A second one, with other random starts and twice the effort, moved 5 of 58 random cases' barriers by over 0.1 eV: one down by 0.4 eV (53%), and four up by 8 to 14%. Another learned potential led DFT to a barrier over 0.1 eV lower in 2 of 27 (by 4 to 5%), and to such a deeper minimum in 1 of 28 (by 7% of its binding). Cells about twice as large moved 10 barriers by 0.05 eV on average (1.5% of their mean, but 45% of the smallest), and their binding energies by up to 7%, though the cases that depend most on the k-mesh weren't among them. In 4 cases VASP, on the same structures, differed by up to 0.02 eV in the barrier (at most 8%) and up to 0.13 eV in the binding energy (29% of that one)."], "members": [{"member": "Nb in place of one Mo", "note": "In r²SCAN+rVV10 the cell's moment is 2 μB at the upper landing and 0 at the top, so the barrier assumes that the spin changes freely on the way.", "r²SCAN+rVV10": 3.15, "HSE06+rVV10": 2.82, "rev-vdW-DF2": 2.98, "RPBE": 3.42}, {"member": "O in place of both S atoms of one column", "r²SCAN+rVV10": 2.99, "HSE06+rVV10": 2.55, "RPBE": 3.44}, {"member": "O in place of one S of the upper face", "r²SCAN+rVV10": 2.28, "HSE06+rVV10": 2.04, "rev-vdW-DF2": 2.3, "RPBE": 2.6}, {"member": "Re in place of one Mo", "r²SCAN+rVV10": 3.35, "HSE06+rVV10": 2.93, "rev-vdW-DF2": 3.37, "RPBE": 3.7}, {"member": "a 21.8° tilt boundary of pentagons and heptagons, with Mo–Mo bonds", "note": "In r²SCAN+rVV10 the cell's moment is 3 μB at the upper landing and 1 at the top, so the barrier assumes that the spin changes freely on the way. In r²SCAN+rVV10 the opening holds the atom 3.2 eV more tightly than the perfect sheet does, so getting away costs more than passing.", "r²SCAN+rVV10": 1.11, "HSE06+rVV10": 0.99, "rev-vdW-DF2": 1.01, "RPBE": 1.1}, {"member": "a 21.8° tilt boundary of pentagons and heptagons, with S–S bonds", "note": "A trap lies on the path, out of which the atom has to climb about 2.0 eV in r²SCAN+rVV10, more than the barrier from above. In r²SCAN+rVV10 the cell's moment is 1 μB at the upper landing and 3 at the top, so the barrier assumes that the spin changes freely on the way. In r²SCAN+rVV10 the opening holds the atom 4.6 eV more tightly than the perfect sheet does, so getting away costs more than passing. The highest band stopped early, with forces of up to 0.04 eV/Å, though its top had settled.", "r²SCAN+rVV10": 0.81, "HSE06+rVV10": 0.73, "rev-vdW-DF2": 0.68, "RPBE": 0.78}, {"member": "no defect", "r²SCAN+rVV10": 3.2, "HSE06+rVV10": 2.74, "rev-vdW-DF2": 3.19, "RPBE": 3.58}, {"member": "one Mo vacancy", "note": "From above the atom relaxes as far as it does from below, so no barrier was found on the way in. What holds it back is the depth of its minimum. Another drop stopped further out, at a height of 2.3 Å and 3.8 eV higher in r²SCAN+rVV10, and the hop in from there wasn't climbed. In r²SCAN+rVV10 the opening holds the atom 7.5 eV more tightly than the perfect sheet does, so getting away costs more than passing.", "r²SCAN+rVV10": 0.0}, {"member": "one S vacancy in the upper face", "r²SCAN+rVV10": 4.27, "HSE06+rVV10": 3.98, "rev-vdW-DF2": 4.23, "RPBE": 4.36}, {"member": "two S vacancies, one in each face and as close as they can be", "note": "In r²SCAN+rVV10 the opening holds the atom 2.1 eV more tightly than the perfect sheet does, so getting away costs more than passing.", "r²SCAN+rVV10": 1.8, "HSE06+rVV10": 1.75, "rev-vdW-DF2": 1.83, "RPBE": 2.16}, {"member": "two neighbouring S vacancies in the upper face", "note": "The highest hop stays outside the sheet, on one face, so the crossing itself is easier than the barrier.", "r²SCAN+rVV10": 3.49, "HSE06+rVV10": 3.48, "rev-vdW-DF2": 3.44, "RPBE": 3.24}, {"member": "a vacancy of one Mo and three of its S neighbours (cut from the upper face)", "note": "In r²SCAN+rVV10 the opening holds the atom 4.9 eV more tightly than the perfect sheet does, so getting away costs more than passing. The top is a crossing of two electronic states, and not a smooth saddle. Other functionals would put that crossing elsewhere, so their single points there are probably too low.", "r²SCAN+rVV10": 0.05, "HSE06+rVV10": 0.09, "rev-vdW-DF2": 0.01, "RPBE": 0.0}, {"member": "two neighbouring empty S columns", "note": "A trap lies on the path, out of which the atom has to climb about 0.8 eV in r²SCAN+rVV10, more than the barrier from above. In r²SCAN+rVV10 the cell's moment is 3 μB at the upper landing and 1 at the top, so the barrier assumes that the spin changes freely on the way. In r²SCAN+rVV10 the opening holds the atom 2.7 eV more tightly than the perfect sheet does, so getting away costs more than passing.", "r²SCAN+rVV10": 0.61, "HSE06+rVV10": 0.51, "rev-vdW-DF2": 0.49, "RPBE": 0.8}, {"member": "three empty S columns about one ring", "note": "From above the atom can stop at a height of 1.4 Å, but a way that never rises more than 0.1 eV above that leads on to a minimum that is 0.11 eV lower, in r²SCAN+rVV10 on the coarser k-mesh. So that minimum is taken as the landing. In r²SCAN+rVV10 the opening holds the atom 3.8 eV more tightly than the perfect sheet does, so getting away costs more than passing.", "r²SCAN+rVV10": 0.58, "HSE06+rVV10": 0.62, "rev-vdW-DF2": 0.46, "RPBE": 0.62}, {"member": "a vacancy of one Mo and all its six S neighbours", "note": "From above the atom relaxes as far as it does from below, so no barrier was found on the way in. What holds it back is the depth of its minimum. In r²SCAN+rVV10 the opening holds the atom 5.1 eV more tightly than the perfect sheet does, so getting away costs more than passing. ", "r²SCAN+rVV10": 0.0}]}, {"quantity": "the atom's binding energy in the deepest minimum that was found at the opening with the sheet's atoms in their places, from the free atom (positive where it binds), in eV", "methods_and_checks": ["Plane-wave PAW DFT in our DFT code, on a neutral, free-standing sheet. r²SCAN+rVV10 (in TaS₂ and NbS₂, rev-vdW-DF2) relaxed the minima and paths, which the learned potential PET-MAD-S 1.6 proposed, and the other functionals are single points at its structures. The barriers are unchecked, as we found no measured one for a metal's passage through a known opening. Against related measurements, mostly on supported sheets or bulk crystals, r²SCAN+rVV10 missed two of our marks. Taking a top under the free atom's energy plus 0.3 eV as passable, it gave 4 of 5 reported outcomes (3 of them inferred with DFT's help), but not the only one that was blocked, Au at bilayer silica. For K on graphene it gave a binding 46% (0.46 eV) stronger, and a height just over 7% lower, than those on graphite, against marks of 25% and 7%. It met our marks on 6 bond lengths in graphene's holes (1.2% off on average; 4 are EXAFS fits of N-doped carbon powders) and on adatoms' sites and magnetism (5 of 6 right, but not Co's site). The search can miss a lower path or minimum. A second one, with other random starts and twice the effort, moved 5 of 58 random cases' barriers by over 0.1 eV: one down by 0.4 eV (53%), and four up by 8 to 14%. Another learned potential led DFT to a barrier over 0.1 eV lower in 2 of 27 (by 4 to 5%), and to such a deeper minimum in 1 of 28 (by 7% of its binding). Cells about twice as large moved 10 barriers by 0.05 eV on average (1.5% of their mean, but 45% of the smallest), and their binding energies by up to 7%, though the cases that depend most on the k-mesh weren't among them. In 4 cases VASP, on the same structures, differed by up to 0.02 eV in the barrier (at most 8%) and up to 0.13 eV in the binding energy (29% of that one)."], "members": [{"member": "Nb in place of one Mo", "r²SCAN+rVV10": 4.08, "HSE06+rVV10": 4.09, "rev-vdW-DF2": 4.22, "RPBE": 3.28}, {"member": "O in place of both S atoms of one column", "note": "In r²SCAN+rVV10 a minimum away from the opening lies 0.64 eV deeper.", "r²SCAN+rVV10": 2.61, "HSE06+rVV10": 2.46, "rev-vdW-DF2": 2.84, "RPBE": 1.8}, {"member": "O in place of one S of the upper face", "note": "In r²SCAN+rVV10 a minimum with an atom of the sheet out of its place lies 0.15 eV deeper.", "r²SCAN+rVV10": 3.21, "HSE06+rVV10": 3.02, "rev-vdW-DF2": 3.47, "RPBE": 2.47}, {"member": "Re in place of one Mo", "r²SCAN+rVV10": 4.31, "HSE06+rVV10": 4.07, "rev-vdW-DF2": 4.67, "RPBE": 3.65}, {"member": "a 21.8° tilt boundary of pentagons and heptagons, with Mo–Mo bonds", "r²SCAN+rVV10": 6.42, "HSE06+rVV10": 6.59, "rev-vdW-DF2": 6.5, "RPBE": 5.2}, {"member": "a 21.8° tilt boundary of pentagons and heptagons, with S–S bonds", "note": "The highest band stopped early, with forces of up to 0.04 eV/Å, though its top had settled.", "r²SCAN+rVV10": 7.83, "HSE06+rVV10": 8.19, "rev-vdW-DF2": 7.92, "RPBE": 6.42}, {"member": "no defect", "r²SCAN+rVV10": 3.2, "HSE06+rVV10": 3.03, "rev-vdW-DF2": 3.45, "RPBE": 2.45}, {"member": "one Mo vacancy", "r²SCAN+rVV10": 10.73, "HSE06+rVV10": 11.35, "rev-vdW-DF2": 10.58, "RPBE": 9.24}, {"member": "one S vacancy in the upper face", "r²SCAN+rVV10": 5.43, "HSE06+rVV10": 5.42, "rev-vdW-DF2": 5.62, "RPBE": 4.39}, {"member": "two S vacancies, one in each face and as close as they can be", "r²SCAN+rVV10": 5.33, "HSE06+rVV10": 5.32, "rev-vdW-DF2": 5.59, "RPBE": 4.38}, {"member": "two neighbouring S vacancies in the upper face", "r²SCAN+rVV10": 5.65, "HSE06+rVV10": 5.5, "rev-vdW-DF2": 5.88, "RPBE": 4.71}, {"member": "a vacancy of one Mo and three of its S neighbours (cut from the upper face)", "note": "The top is a crossing of two electronic states, and not a smooth saddle. Other functionals would put that crossing elsewhere, so their single points there are probably too low.", "r²SCAN+rVV10": 8.09, "HSE06+rVV10": 7.94, "rev-vdW-DF2": 8.25, "RPBE": 7.19}, {"member": "two neighbouring empty S columns", "r²SCAN+rVV10": 5.92, "HSE06+rVV10": 6.02, "rev-vdW-DF2": 5.97, "RPBE": 4.59}, {"member": "three empty S columns about one ring", "r²SCAN+rVV10": 7.0, "HSE06+rVV10": 6.73, "rev-vdW-DF2": 7.34, "RPBE": 5.89}, {"member": "a vacancy of one Mo and all its six S neighbours", "r²SCAN+rVV10": 8.32, "HSE06+rVV10": 7.89, "rev-vdW-DF2": 8.71, "RPBE": 7.55}], "agreement": {"margin": 0.1, "all methods": {"on_each_member's_sign": {"agree": 15, "disagree": 0}, "on_each_pair's_order": {"agree": 97, "too_close_to_tell": 5}}, "HSE06+rVV10 against r²SCAN+rVV10": {"on_each_member's_sign": {"agree": 15, "disagree": 0}, "on_each_pair's_order": {"agree": 98, "disagree": 2, "too_close_to_tell": 5}, "mean_difference": -0.034, "mean_absolute_difference_as_percent_of_the_mean_size": 3.4, "mean_absolute_difference_in_changes_between_members_as_percent_of_their_mean_size": 11.1}, "rev-vdW-DF2 against r²SCAN+rVV10": {"on_each_member's_sign": {"agree": 15, "disagree": 0}, "on_each_pair's_order": {"agree": 102, "disagree": 0}, "mean_difference": 0.192, "mean_absolute_difference_as_percent_of_the_mean_size": 3.6, "mean_absolute_difference_in_changes_between_members_as_percent_of_their_mean_size": 6.0}, "RPBE against r²SCAN+rVV10": {"on_each_member's_sign": {"agree": 15, "disagree": 0}, "on_each_pair's_order": {"agree": 102, "disagree": 1, "too_close_to_tell": 2}, "mean_difference": -0.995, "mean_absolute_difference_as_percent_of_the_mean_size": 16.9, "mean_absolute_difference_in_changes_between_members_as_percent_of_their_mean_size": 11.6}}}]}